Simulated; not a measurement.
{"formula": "Cu4Ag", "space_group": "P4/nmm", "property": "electric field gradients and quadrupole couplings", "method": {"name": "r²SCAN", "program": "dft", "known_error": "In our tests on 74 crystals, 83 quadrupole couplings of various elements lay typically 10% from the measured ones, and within 25% four times in five, though small ones can be far off."}, "caution": "Some of these results are doubtful; see the notes after them.", "values": {"sites": null}, "structure": {"origin_choice": 2, "cell": {"a": 2.717, "c": 17.124}, "sites": [["Cu", "2c", 0.25, 0.25, 0.0459], ["Cu", "2c", 0.25, 0.25, 0.2298], ["Cu", "2c", 0.25, 0.25, 0.6782], ["Cu", "2c", 0.25, 0.25, 0.8621], ["Ag", "2c", 0.25, 0.25, 0.4344]], "relaxed_in": "r²SCAN", "starting_structure": "a calculated one from the Open Quantum Materials Database"}, "ground_state": {"method": "r²SCAN", "program": "dft", "energy_above_hull_meV_per_atom": 52, "magnetic_order": "none"}, "notes_on_the_results": {"notes": ["The gradients are for atoms at rest. Vzz is the tensor's principal value of largest size, in 10²¹ V/m², and η its asymmetry. C_Q is the size of eQVzz/h, for ⁶³Cu, which has spin 3/2 and Q = −220 mb (Stone, IAEA, INDC(NDS)-0833, 2021). A site's number counts its element's sites in the structure's order. None is given as a value, since a gradient at Cu didn't settle.", "At Cu1, Vzz = +0.087 along c and η = 0, so ⁶³Cu has C_Q = 0.460 MHz and its NQR line at 0.230 MHz. A coarser mesh of k-points changes it by 34%.", "At Cu2, Vzz = +0.22 along c and η = 0, so ⁶³Cu has C_Q = 1.19 MHz and its NQR line at 0.593 MHz.", "At Cu3, Vzz = −0.161 along c and η = 0, so ⁶³Cu has C_Q = 0.858 MHz and its NQR line at 0.429 MHz. A coarser mesh of k-points changes it by 7%.", "The gradient at Cu4 didn't settle, since its Vzz of about +0.01 changes by 0.04 on a coarser mesh of k-points.", "By Löwdin's projections, Cu1's d orbitals hold 9.81 electrons, and dxy + dx²−y² − (dxz + dyz)/2 − dz² is 0.00, with z along the axis of Vzz; Cu2's d orbitals hold 9.81 electrons, and dxy + dx²−y² − (dxz + dyz)/2 − dz² is 0.00, with z along the axis of Vzz; Cu3's d orbitals hold 9.82 electrons, and dxy + dx²−y² − (dxz + dyz)/2 − dz² is 0.00, with z along the axis of Vzz. These counts move charge from anions to cations, so they compare only between sites with like neighbours, and to about 0.03 electron. A positive imbalance makes Vzz more positive, but uneven p orbitals, which aren't counted, often outweigh it.", "Vzz at other sites: Ag +0.72.", "At another element's site that isn't called unsure, a coarser mesh of k-points may change the gradient by up to a quarter, or by 0.04 × 10²¹ V/m² where it is small."]}, "run_times": {"this_property": ["r²SCAN single point with electric field gradients, 2 runs (10 atoms): 15 s (1,734 k-points) and 22 s (3,072 k-points) on 16 vCPUs (AMD EPYC).", "r²SCAN single point (10 atoms, 676 k-points): 73 s on 4 vCPUs (Intel Xeon).", "Together these used 15 vCPU-minutes."]}}